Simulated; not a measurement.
{"formula": "Sm7Rh3", "space_group": "P6_3mc", "property": "orbital make-up of the electronic states", "method": {"name": "r²SCAN, with Löwdin's projections of the states", "program": "our DFT code", "known_error": "In our tests on 61 crystals, our DFT code and VASP agreed within 0.05 eV on a centre and 1 point on a share nine times in ten, but another choice of orbitals often changes a share by 10 to 60% of itself, and typically moves a centre by 0.1 eV, or by 0.3 for an early metal's d and 0.7 for a metal's p."}, "notes": ["Our DFT code projects the states on free atoms' orbitals, made orthogonal by Löwdin's method, and our own script averages over energy, so counts and shares are approximate.", "A shell's centre is the mean energy of the middle 80% of its filled states, over all its element's atoms, and its marks are the means around their 10% and 90% points. Its count includes its share of the bonds, so a formally empty shell has one too.", "Energies are from the Fermi level, and states are counted down to −12 eV, or −17 for Sm 5d. A shell may have gaps between its marks, so its centre is a mean and needn't be a level. Weight in a distant band can pull a mark far out, and the centre too.", "Densities of states are of both spins, and are converged to about 5%, except beside narrow peaks and in dips. Those at the Fermi level are averaged over about 0.1 eV, so beside a steep edge they take in its tail.", "The rest of the states lies in shells that aren't named, such as most elements' outer s, or in no orbital, as between the atoms. Most metals' empty p shells aren't projected on, so their neighbours' counts and shares take in part of that weight.", "The d shell of Sm is wide enough to take in part of the neighbours' states, so its weight in the filled states and at the Fermi level can be too high.", "The remaining notes are on the crystal's structure and ground state.", "Sm is calculated as trivalent, with its 4f electrons held in the core, so their moment and levels are left out. Its PAW file is pslibrary's, regenerated with an added f projector that was set by agreement with VASP."], "caution": "The crystal's structure or ground state is in some doubt; see the notes after the results.", "structure": {"cell": {"a": 9.952, "c": 6.308}, "sites": [["Sm", "2b", "1/3", "2/3", 0], ["Sm", "6c", 0.1244, 0.8756, 0.2149], ["Sm", "6c", 0.4597, 0.5403, 0.5271], ["Rh", "6c", 0.1892, 0.8108, 0.7798]], "relaxed_in": "r²SCAN", "starting_structure": "a calculated one from the Materials Project"}, "values": {"filled_shells": {"Sm 5d": {"electrons_per_atom": 2.1, "centre_eV": -1.74, "lower_mark_eV": -3.2, "upper_mark_eV": -0.2}, "Rh 4d": {"electrons_per_atom": 8.4, "centre_eV": -2.63, "lower_mark_eV": -3.2, "upper_mark_eV": -1.9}}, "states_at_the_fermi_level_per_eV_per_atom": 0.9, "mean_states_per_eV_per_atom_in_ranges_from_the_fermi_level": {"−1.5 to 0 eV": 0.67, "−0.3 to 0 eV": 0.89, "0 to 0.3 eV": 1.18, "0 to 1.5 eV": 1.11}, "shares_at_the_fermi_level_percent": {"Sm 5d": 81, "Rh 4d": 8, "the rest": 11}, "states_at_the_fermi_level_per_eV_per_atom_of_its_element": {"Sm 5d": 1.04, "Rh 4d": 0.24}}, "ground_state": {"method": "r²SCAN", "program": "our DFT code", "energy_above_hull_meV_per_atom": 3, "magnetic_order_without_4f_moments": "ferromagnetic", "kind_of_order_is_decided_in_this_method": false}, "notes_on_the_results": {"notes": ["Within 1.5 eV of the Fermi level the density of states, per eV and atom and averaged over about 0.1 eV, is highest (1.38) at +1.15 eV. Within 1.5 eV of the Fermi level it is lowest (0.47) at −0.95 eV.", "The remaining notes are on the crystal's structure and ground state.", "The magnetic order is undecided, since a rougher run with opposed spins, which are slight within the atomic spheres, ended near or below parallel spins and wasn't followed up. DFT often gives a metal weak moments, outside its 4f shells, that the real one lacks, so this one's may not be real. In the real crystal, ordered 4f spins can induce such weak moments, and set their order."]}, "run_times": {"this_property": ["Our DFT code, r²SCAN single point with density of states, 4 runs (20 atoms, 704-point k-mesh for the density of states, spin-polarised): from 4.5 min (96 k-points) to 8.4 min (441 k-points) on 16 vCPUs (AMD EPYC), summing to 26 min."]}}